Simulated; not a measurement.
{"series": "dissociative adsorption, as the cover of the other sites changes (reaction: SiH₂Cl₂(g) → SiH₂Cl* + Cl*; crystal: Ge; face: (001)-2×1; at the two atoms of one dimer (bare Ge and bare Ge))", "what_changes": "the cover of the other sites", "about": "These values are gathered from the members' own records, and the series may have further members that aren't given here. A pair of members is compared in the methods that have both. The methods disagree on it if two put it in opposite orders, each by more than any stated margin, and it's otherwise too close to tell if one is within that margin. Signs are counted likewise. A percentage is null where the mean size is within the margin. Agreement between methods doesn't show that they're right.", "quantities": [{"quantity": "the barrier from the lowest earlier minimum on the surface to the saddle, in eV", "methods_and_checks": ["Plane-wave PAW DFT on slabs in the DFT code, with no zero-point terms. A learned potential proposed the structures, r²SCAN+rVV10 converged them, and any other method is a single point on those. This sort of step missed our check against measurements. Against 3 measured activation energies of hydrides' and HCl's sticking on Si(001) and Ge(001), with zero-point terms added and the lowest of our mechanisms for each, r²SCAN+rVV10 was off by 0.33 eV on average (98% of their mean size), and too low in each. On the same structures the error was 0.26 eV (77%) in HSE06-D3(BJ), 0.21 eV (62%) in rev-vdW-DF2, 0.19 eV (57%) in RPBE. An apparent activation energy of sticking is only a rough measure of the saddle's energy from the gas. RPBE has no dispersion term, so can put a state that dispersion binds, as it does a large adsorbed molecule, far too high. The methods' agreement is therefore also counted without it. A value “on a cluster” is a hybrid's on the slab, corrected to the named method on a cluster that is cut from it, and so isn't independent of that hybrid's."], "members": [{"member": "Cl", "r²SCAN+rVV10": 0.61, "HSE06-D3(BJ)": 0.64, "rev-vdW-DF2": 0.73, "RPBE": 0.67, "ωB97M-V on a cluster": 0.81}, {"member": "H", "r²SCAN+rVV10": 0.31, "HSE06-D3(BJ)": 0.38, "rev-vdW-DF2": 0.46, "RPBE": 0.34, "ωB97M-V on a cluster": 0.5}], "agreement": {"margin": 0.03, "all methods but RPBE and ωB97M-V on a cluster": {"on_each_member's_sign": {"agree": 2, "disagree": 0}, "on_each_pair's_order": {"agree": 1, "disagree": 0}}, "all methods": {"on_each_member's_sign": {"agree": 2, "disagree": 0}, "on_each_pair's_order": {"agree": 1, "disagree": 0}}, "HSE06-D3(BJ) against r²SCAN+rVV10": {"on_each_member's_sign": {"agree": 2, "disagree": 0}, "on_each_pair's_order": {"agree": 1, "disagree": 0}, "mean_difference": 0.05, "mean_absolute_difference_as_percent_of_the_mean_size": 10.9, "mean_absolute_difference_in_changes_between_members_as_percent_of_their_mean_size": 13.3}, "rev-vdW-DF2 against r²SCAN+rVV10": {"on_each_member's_sign": {"agree": 2, "disagree": 0}, "on_each_pair's_order": {"agree": 1, "disagree": 0}, "mean_difference": 0.135, "mean_absolute_difference_as_percent_of_the_mean_size": 29.3, "mean_absolute_difference_in_changes_between_members_as_percent_of_their_mean_size": 10.0}, "RPBE against r²SCAN+rVV10": {"on_each_member's_sign": {"agree": 2, "disagree": 0}, "on_each_pair's_order": {"agree": 1, "disagree": 0}, "mean_difference": 0.045, "mean_absolute_difference_as_percent_of_the_mean_size": 9.8, "mean_absolute_difference_in_changes_between_members_as_percent_of_their_mean_size": 10.0}, "ωB97M-V on a cluster against r²SCAN+rVV10": {"on_each_member's_sign": {"agree": 2, "disagree": 0}, "on_each_pair's_order": {"agree": 1, "disagree": 0}, "mean_difference": 0.195, "mean_absolute_difference_as_percent_of_the_mean_size": 42.4, "mean_absolute_difference_in_changes_between_members_as_percent_of_their_mean_size": 3.3}}}, {"quantity": "the largest rise on the whole way from the reactants to the products, any desorption included, in eV", "methods_and_checks": ["Plane-wave PAW DFT on slabs in the DFT code, with no zero-point terms. A learned potential proposed the structures, r²SCAN+rVV10 converged them, and any other method is a single point on those. This sort of step missed our check against measurements. Against 3 measured activation energies of hydrides' and HCl's sticking on Si(001) and Ge(001), with zero-point terms added and the lowest of our mechanisms for each, r²SCAN+rVV10 was off by 0.33 eV on average (98% of their mean size), and too low in each. On the same structures the error was 0.26 eV (77%) in HSE06-D3(BJ), 0.21 eV (62%) in rev-vdW-DF2, 0.19 eV (57%) in RPBE. An apparent activation energy of sticking is only a rough measure of the saddle's energy from the gas. RPBE has no dispersion term, so can put a state that dispersion binds, as it does a large adsorbed molecule, far too high. The methods' agreement is therefore also counted without it. A value “on a cluster” is a hybrid's on the slab, corrected to the named method on a cluster that is cut from it, and so isn't independent of that hybrid's."], "members": [{"member": "Cl", "r²SCAN+rVV10": 0.61, "HSE06-D3(BJ)": 0.64, "rev-vdW-DF2": 0.73, "RPBE": 0.72, "ωB97M-V on a cluster": 0.81}, {"member": "H", "r²SCAN+rVV10": 0.31, "HSE06-D3(BJ)": 0.38, "rev-vdW-DF2": 0.46, "RPBE": 0.55, "ωB97M-V on a cluster": 0.5}], "agreement": {"margin": 0.03, "all methods but RPBE and ωB97M-V on a cluster": {"on_each_member's_sign": {"agree": 2, "disagree": 0}, "on_each_pair's_order": {"agree": 1, "disagree": 0}}, "all methods": {"on_each_member's_sign": {"agree": 2, "disagree": 0}, "on_each_pair's_order": {"agree": 1, "disagree": 0}}, "HSE06-D3(BJ) against r²SCAN+rVV10": {"on_each_member's_sign": {"agree": 2, "disagree": 0}, "on_each_pair's_order": {"agree": 1, "disagree": 0}, "mean_difference": 0.05, "mean_absolute_difference_as_percent_of_the_mean_size": 10.9, "mean_absolute_difference_in_changes_between_members_as_percent_of_their_mean_size": 13.3}, "rev-vdW-DF2 against r²SCAN+rVV10": {"on_each_member's_sign": {"agree": 2, "disagree": 0}, "on_each_pair's_order": {"agree": 1, "disagree": 0}, "mean_difference": 0.135, "mean_absolute_difference_as_percent_of_the_mean_size": 29.3, "mean_absolute_difference_in_changes_between_members_as_percent_of_their_mean_size": 10.0}, "RPBE against r²SCAN+rVV10": {"on_each_member's_sign": {"agree": 2, "disagree": 0}, "on_each_pair's_order": {"agree": 1, "disagree": 0}, "mean_difference": 0.175, "mean_absolute_difference_as_percent_of_the_mean_size": 38.0, "mean_absolute_difference_in_changes_between_members_as_percent_of_their_mean_size": 43.3}, "ωB97M-V on a cluster against r²SCAN+rVV10": {"on_each_member's_sign": {"agree": 2, "disagree": 0}, "on_each_pair's_order": {"agree": 1, "disagree": 0}, "mean_difference": 0.195, "mean_absolute_difference_as_percent_of_the_mean_size": 42.4, "mean_absolute_difference_in_changes_between_members_as_percent_of_their_mean_size": 3.3}}}, {"quantity": "the saddle's energy from the gas, in eV", "methods_and_checks": ["Plane-wave PAW DFT on slabs in the DFT code, with no zero-point terms. A learned potential proposed the structures, r²SCAN+rVV10 converged them, and any other method is a single point on those. This sort of step missed our check against measurements. Against 3 measured activation energies of hydrides' and HCl's sticking on Si(001) and Ge(001), with zero-point terms added and the lowest of our mechanisms for each, r²SCAN+rVV10 was off by 0.33 eV on average (98% of their mean size), and too low in each. On the same structures the error was 0.26 eV (77%) in HSE06-D3(BJ), 0.21 eV (62%) in rev-vdW-DF2, 0.19 eV (57%) in RPBE. An apparent activation energy of sticking is only a rough measure of the saddle's energy from the gas. RPBE has no dispersion term, so can put a state that dispersion binds, as it does a large adsorbed molecule, far too high. The methods' agreement is therefore also counted without it. A value “on a cluster” is a hybrid's on the slab, corrected to the named method on a cluster that is cut from it, and so isn't independent of that hybrid's."], "members": [{"member": "Cl", "r²SCAN+rVV10": -0.11, "HSE06-D3(BJ)": -0.2, "rev-vdW-DF2": 0.06, "RPBE": 0.72, "ωB97M-V on a cluster": -0.04}, {"member": "H", "r²SCAN+rVV10": -0.1, "HSE06-D3(BJ)": -0.2, "rev-vdW-DF2": 0.06, "RPBE": 0.55, "ωB97M-V on a cluster": -0.06}], "agreement": {"margin": 0.03, "all methods but RPBE and ωB97M-V on a cluster": {"on_each_member's_sign": {"agree": 0, "disagree": 2}, "on_each_pair's_order": {"agree": 0, "disagree": 0, "too_close_to_tell": 1}}, "all methods": {"on_each_member's_sign": {"agree": 0, "disagree": 2}, "on_each_pair's_order": {"agree": 0, "disagree": 0, "too_close_to_tell": 1}}, "HSE06-D3(BJ) against r²SCAN+rVV10": {"on_each_member's_sign": {"agree": 2, "disagree": 0}, "on_each_pair's_order": {"agree": 0, "disagree": 0, "too_close_to_tell": 1}, "mean_difference": -0.095, "mean_absolute_difference_as_percent_of_the_mean_size": 90.5, "mean_absolute_difference_in_changes_between_members_as_percent_of_their_mean_size": null}, "rev-vdW-DF2 against r²SCAN+rVV10": {"on_each_member's_sign": {"agree": 0, "disagree": 2}, "on_each_pair's_order": {"agree": 0, "disagree": 0, "too_close_to_tell": 1}, "mean_difference": 0.165, "mean_absolute_difference_as_percent_of_the_mean_size": 157.1, "mean_absolute_difference_in_changes_between_members_as_percent_of_their_mean_size": null}, "RPBE against r²SCAN+rVV10": {"on_each_member's_sign": {"agree": 0, "disagree": 2}, "on_each_pair's_order": {"agree": 0, "disagree": 0, "too_close_to_tell": 1}, "mean_difference": 0.74, "mean_absolute_difference_as_percent_of_the_mean_size": 704.8, "mean_absolute_difference_in_changes_between_members_as_percent_of_their_mean_size": null}, "ωB97M-V on a cluster against r²SCAN+rVV10": {"on_each_member's_sign": {"agree": 2, "disagree": 0}, "on_each_pair's_order": {"agree": 0, "disagree": 0, "too_close_to_tell": 1}, "mean_difference": 0.055, "mean_absolute_difference_as_percent_of_the_mean_size": 52.4, "mean_absolute_difference_in_changes_between_members_as_percent_of_their_mean_size": null}}}, {"quantity": "the adsorption energy, in eV", "methods_and_checks": ["Plane-wave PAW DFT on slabs in the DFT code, with no zero-point terms. A learned potential proposed the structures, r²SCAN+rVV10 converged them, and any other method is a single point on those. This sort of step missed our check against measurements. Against 3 measured activation energies of hydrides' and HCl's sticking on Si(001) and Ge(001), with zero-point terms added and the lowest of our mechanisms for each, r²SCAN+rVV10 was off by 0.33 eV on average (98% of their mean size), and too low in each. On the same structures the error was 0.26 eV (77%) in HSE06-D3(BJ), 0.21 eV (62%) in rev-vdW-DF2, 0.19 eV (57%) in RPBE. An apparent activation energy of sticking is only a rough measure of the saddle's energy from the gas. RPBE has no dispersion term, so can put a state that dispersion binds, as it does a large adsorbed molecule, far too high. The methods' agreement is therefore also counted without it. A value “on a cluster” is a hybrid's on the slab, corrected to the named method on a cluster that is cut from it, and so isn't independent of that hybrid's."], "members": [{"member": "Cl", "r²SCAN+rVV10": -0.72, "HSE06-D3(BJ)": -0.84, "rev-vdW-DF2": -0.67, "RPBE": 0.05, "ωB97M-V on a cluster": -0.85}, {"member": "H", "r²SCAN+rVV10": -0.41, "HSE06-D3(BJ)": -0.58, "rev-vdW-DF2": -0.4, "RPBE": 0.22, "ωB97M-V on a cluster": -0.57}], "agreement": {"margin": 0.03, "all methods but RPBE and ωB97M-V on a cluster": {"on_each_member's_sign": {"agree": 2, "disagree": 0}, "on_each_pair's_order": {"agree": 1, "disagree": 0}}, "all methods": {"on_each_member's_sign": {"agree": 0, "disagree": 2}, "on_each_pair's_order": {"agree": 1, "disagree": 0}}, "HSE06-D3(BJ) against r²SCAN+rVV10": {"on_each_member's_sign": {"agree": 2, "disagree": 0}, "on_each_pair's_order": {"agree": 1, "disagree": 0}, "mean_difference": -0.145, "mean_absolute_difference_as_percent_of_the_mean_size": 25.7, "mean_absolute_difference_in_changes_between_members_as_percent_of_their_mean_size": 16.1}, "rev-vdW-DF2 against r²SCAN+rVV10": {"on_each_member's_sign": {"agree": 2, "disagree": 0}, "on_each_pair's_order": {"agree": 1, "disagree": 0}, "mean_difference": 0.03, "mean_absolute_difference_as_percent_of_the_mean_size": 5.3, "mean_absolute_difference_in_changes_between_members_as_percent_of_their_mean_size": 12.9}, "RPBE against r²SCAN+rVV10": {"on_each_member's_sign": {"agree": 0, "disagree": 2}, "on_each_pair's_order": {"agree": 1, "disagree": 0}, "mean_difference": 0.7, "mean_absolute_difference_as_percent_of_the_mean_size": 123.9, "mean_absolute_difference_in_changes_between_members_as_percent_of_their_mean_size": 45.2}, "ωB97M-V on a cluster against r²SCAN+rVV10": {"on_each_member's_sign": {"agree": 2, "disagree": 0}, "on_each_pair's_order": {"agree": 1, "disagree": 0}, "mean_difference": -0.145, "mean_absolute_difference_as_percent_of_the_mean_size": 25.7, "mean_absolute_difference_in_changes_between_members_as_percent_of_their_mean_size": 9.7}}}, {"quantity": "the reaction energy, in eV", "methods_and_checks": ["Plane-wave PAW DFT on slabs in the DFT code, with no zero-point terms. A learned potential proposed the structures, r²SCAN+rVV10 converged them, and any other method is a single point on those. This sort of step missed our check against measurements. Against 3 measured activation energies of hydrides' and HCl's sticking on Si(001) and Ge(001), with zero-point terms added and the lowest of our mechanisms for each, r²SCAN+rVV10 was off by 0.33 eV on average (98% of their mean size), and too low in each. On the same structures the error was 0.26 eV (77%) in HSE06-D3(BJ), 0.21 eV (62%) in rev-vdW-DF2, 0.19 eV (57%) in RPBE. An apparent activation energy of sticking is only a rough measure of the saddle's energy from the gas. RPBE has no dispersion term, so can put a state that dispersion binds, as it does a large adsorbed molecule, far too high. The methods' agreement is therefore also counted without it. A value “on a cluster” is a hybrid's on the slab, corrected to the named method on a cluster that is cut from it, and so isn't independent of that hybrid's."], "members": [{"member": "Cl", "r²SCAN+rVV10": -1.43, "HSE06-D3(BJ)": -1.58, "rev-vdW-DF2": -1.06, "RPBE": -0.3, "ωB97M-V on a cluster": -1.48}, {"member": "H", "r²SCAN+rVV10": -1.6, "HSE06-D3(BJ)": -1.78, "rev-vdW-DF2": -1.28, "RPBE": -0.76, "ωB97M-V on a cluster": -1.69}], "agreement": {"margin": 0.03, "all methods but RPBE and ωB97M-V on a cluster": {"on_each_member's_sign": {"agree": 2, "disagree": 0}, "on_each_pair's_order": {"agree": 1, "disagree": 0}}, "all methods": {"on_each_member's_sign": {"agree": 2, "disagree": 0}, "on_each_pair's_order": {"agree": 1, "disagree": 0}}, "HSE06-D3(BJ) against r²SCAN+rVV10": {"on_each_member's_sign": {"agree": 2, "disagree": 0}, "on_each_pair's_order": {"agree": 1, "disagree": 0}, "mean_difference": -0.165, "mean_absolute_difference_as_percent_of_the_mean_size": 10.9, "mean_absolute_difference_in_changes_between_members_as_percent_of_their_mean_size": 17.6}, "rev-vdW-DF2 against r²SCAN+rVV10": {"on_each_member's_sign": {"agree": 2, "disagree": 0}, "on_each_pair's_order": {"agree": 1, "disagree": 0}, "mean_difference": 0.345, "mean_absolute_difference_as_percent_of_the_mean_size": 22.8, "mean_absolute_difference_in_changes_between_members_as_percent_of_their_mean_size": 29.4}, "RPBE against r²SCAN+rVV10": {"on_each_member's_sign": {"agree": 2, "disagree": 0}, "on_each_pair's_order": {"agree": 1, "disagree": 0}, "mean_difference": 0.985, "mean_absolute_difference_as_percent_of_the_mean_size": 65.0, "mean_absolute_difference_in_changes_between_members_as_percent_of_their_mean_size": 170.6}, "ωB97M-V on a cluster against r²SCAN+rVV10": {"on_each_member's_sign": {"agree": 2, "disagree": 0}, "on_each_pair's_order": {"agree": 1, "disagree": 0}, "mean_difference": -0.07, "mean_absolute_difference_as_percent_of_the_mean_size": 4.6, "mean_absolute_difference_in_changes_between_members_as_percent_of_their_mean_size": 23.5}}}]}